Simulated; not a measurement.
{"material": "Cr(110) on SnO₂(110) (rutile structure)", "family": "metal films on ceramics with which they would react", "design": {"metal": "Cr(110)", "substrate": "SnO2(110)"}, "interface": "Cr(110) on SnO₂(110) (rutile structure)", "metal_structure": "bcc", "model": "A clean film on a clean face, at 0 K. It is strained to a common cell with at least six of its atoms to a layer, and never to a smaller one or a multiple of that, even where the two lattices match, so it usually meets the face at many different sites. The work of adhesion is the work to part them, or twice the metal's surface energy if that is less. The contact angle follows from it by the Young–Dupré equation.", "method": "r²SCAN+rVV10 with PAW at 450 eV, in our DFT code. The learned potential PET-MAD searched for the face's reconstruction and the film's placing, and DFT relaxed the lowest that it found, with the ceramic's lower half held and the film's outer layers rigid. There is no dipole correction. Each material's crystal and surface energy, and an insulator's band edges, were calculated once beforehand, and aren't among this design's timed runs.", "check_against_measurements": {"summary": "This method failed its check. On 45 pairs that would react, changes in the work of adhesion were 1.3 J/m² from those of liquid drops, mostly read at second hand, where 0.45 was allowed and predicting none gives 0.94. Under half of the large changes had the right sign. The drops' works were divided by 0.78, for temperature. A real drop lies on the products of its reaction, while this film lies on the unreacted crystal. The angle was not scored, and the height and any barrier are unchecked.", "properties": {}}, "warnings": ["A barrier below about 1 eV may be no barrier at all, since r²SCAN's Fermi level stops near its own conduction edge, which lies up to 0.8 eV below HSE06's.", "This method makes chromium far too magnetic, with 2.4 to 2.8 μB inside test films and a lattice constant of 2.945 Å in our DFT code, and 2.7 μB and 2.950 Å for the crystal in VASP, against a measured 0.62 μB and 2.884 Å (as quoted by Harris-Lee et al. 2021, arXiv:2103.02532). Held nonmagnetic, in cells of other strains, its surface energy was a quarter higher, and its work to part about 0.1 J/m² higher on three oxides and 1.0 higher on one nitride. So its values needn't be real chromium's.", "The pair was screened for reactions by a potential with no spin, which can miss this metal's."], "caution": "Some of these results are doubtful; see the notes after them.", "work_of_adhesion_J_per_m2": 2.74, "work_to_part_J_per_m2": 2.74, "work_to_part_before_sides_relax_J_per_m2": 4.8, "work_to_part_by_PET_MAD_J_per_m2": 2.57, "given_back_as_sides_relax_J_per_m2": {"film": 0.13, "ceramic": 1.94}, "contact_angle_degrees": 97, "metal_surface_energy_J_per_m2": 3.13, "ceramic_surface_energy_mean_of_both_faces_J_per_m2": 1.61, "first_layer_above_highest_ceramic_atom_angstrom": 1.22, "first_layer_to_nearest_ceramic_atom": {"Cr–O": {"least_angstrom": 1.89, "mean_angstrom": 2.31, "film_atoms": 14, "film_atoms_near_the_least": 10, "near_means_within_angstrom": 0.35}, "Cr–Sn": {"least_angstrom": 2.8, "mean_angstrom": 3.0, "film_atoms": 14, "film_atoms_near_the_least": 12, "near_means_within_angstrom": 0.35}}, "in_the_top_angstrom_of_a_cell_of_the_bare_face": "1 O", "area_angstrom2": 85.8, "film_principal_strains": [0.0385, -0.0373], "angle_as_laid_between_film_shortest_in_plane_bond_and_face_shortest_repeat_degrees": 22.8, "k_mesh": [4, 2, 1], "electron_barrier_with_HSE06_edges_eV": -0.38, "ceramic_HSE06_gap_on_its_mesh_eV": 2.92, "barrier_range_over_the_middle_atoms_eV": 0.79, "barrier_definition": "The bulk's HSE06 conduction edge, lined up on the electrostatic potential at the slab's middle atoms, less the slab's r²SCAN+rVV10 Fermi level. The range is the span of those atoms' line-ups. That span is between single sites of a thin, relaxed slab, and isn't the mean's error. In 173 test designs the innermost atoms alone moved the mean by at most about 0.25 eV.", "bulk_HSE06_and_r2SCAN_edges_seconds_on_16_CPUs": 33, "structure_relaxed_by_PET_MAD": {"cell_angstrom": [[-6.712, 3.197, 0.0], [-6.712, -9.592, 0.0], [0.0, 0.0, 27.579]], "elements": ["O", "O", "O", "O", "Sn", "Sn", "Sn", "Sn", "Sn", "Sn", "Sn", "Sn", "O", "O", "O", "O", "O", "O", "O", "O", "O", "O", "O", "O", "O", "O", "O", "O", "Sn", "Sn", "Sn", "Sn", "Sn", "Sn", "Sn", "Sn", "O", "O", "O", "O", "O", "O", "O", "O", "O", "O", "O", "O", "O", "O", "O", "O", "Sn", "Sn", "Sn", "Sn", "Sn", "Sn", "Sn", "Sn", "O", "O", "O", "O", "O", "O", "O", "O", "O", "O", "O", "O", "Cr", "Cr", "Cr", "Cr", "Cr", "Cr", "Cr", "Cr", "Cr", "Cr", "Cr", "Cr", "Cr", "Cr", "Cr", "Cr", "Cr", "Cr", "Cr", "Cr", "Cr", "Cr", "Cr", "Cr", "Cr", "Cr", "Cr", "Cr", "Cr", "Cr", "Cr", "Cr", "Cr", "Cr", "Cr", "Cr", "Cr", "Cr", "Cr", "Cr", "Cr", "Cr", "Cr", "Cr", "Cr", "Cr", "Cr", "Cr", "Cr", "Cr", "Cr", "Cr", "Cr", "Cr", "Cr", "Cr"], "positions_angstrom": [[-10.069, -6.395, 5.5], [-10.069, -3.197, 5.5], [-3.357, -0.0, 5.5], [-3.357, -3.197, 5.5], [-6.712, -6.395, 6.886], [-6.712, -3.198, 6.886], [-0.0, -0.0, 6.886], [-6.712, -0.0, 6.886], [-10.068, -4.796, 6.672], [-3.356, -4.796, 6.672], [-3.356, 1.599, 6.672], [-3.356, -1.599, 6.672], [-12.18, -4.796, 6.657], [-5.468, -4.796, 6.657], [-5.468, 1.598, 6.657], [-5.468, -1.599, 6.657], [-7.956, -4.796, 6.657], [-7.956, -1.599, 6.657], [-7.956, -7.994, 6.657], [-1.244, -1.599, 6.657], [-10.067, -6.395, 8.12], [-10.067, -3.198, 8.12], [-3.355, -0.0, 8.12], [-3.355, -3.198, 8.12], [-6.712, -6.395, 8.879], [-6.712, -3.197, 8.879], [-0.0, 0.0, 8.879], [-6.712, 0.0, 8.879], [-10.068, -6.395, 10.178], [-10.068, -3.197, 10.178], [-3.356, 0.0, 10.178], [-3.356, -3.197, 10.178], [-6.712, -4.796, 10.178], [-6.712, -1.599, 10.178], [-6.712, -7.994, 10.178], [-6.712, 1.599, 10.178], [-8.764, -4.796, 10.178], [-8.764, -1.599, 10.178], [-8.764, -7.994, 10.178], [-2.052, -1.599, 10.178], [-11.371, -4.796, 10.178], [-4.66, -4.796, 10.178], [-4.66, 1.599, 10.178], [-4.66, -1.599, 10.178], [-6.804, -6.41, 11.505], [-6.809, -3.188, 11.526], [-0.098, 0.01, 11.526], [-6.804, -0.015, 11.505], [-9.847, -6.296, 12.252], [-9.828, -3.285, 12.247], [-3.116, -0.087, 12.247], [-3.135, -3.099, 12.252], [-6.497, -6.415, 13.548], [-6.505, -3.219, 13.605], [0.206, -0.022, 13.605], [-6.497, -0.02, 13.548], [-9.959, -4.786, 13.648], [-3.27, -4.798, 13.275], [-3.27, 1.596, 13.275], [-3.248, -1.588, 13.648], [-11.984, -4.81, 13.154], [-5.275, -4.786, 13.074], [-5.275, 1.608, 13.074], [-5.273, -1.613, 13.154], [-7.85, -4.84, 13.813], [-8.012, -1.632, 13.92], [-8.012, -8.027, 13.92], [-1.138, -1.643, 13.813], [-9.899, -6.787, 15.008], [-10.757, -2.69, 15.032], [-4.046, 0.508, 15.032], [-3.187, -3.589, 15.008], [-20.79, -5.041, 16.061], [-16.886, -8.609, 16.284], [-19.719, -9.022, 16.291], [-18.823, -13.259, 16.154], [-22.792, -9.751, 16.164], [-21.651, -13.597, 15.987], [-17.897, -4.472, 16.228], [-13.007, -5.824, 16.291], [-16.081, -6.553, 16.164], [-18.823, -6.864, 16.154], [-17.897, -10.867, 16.228], [-21.651, -7.202, 15.987], [-20.79, -11.436, 16.061], [-23.598, -11.807, 16.284], [-14.511, -6.106, 18.022], [-17.374, -6.572, 18.095], [-20.275, -6.992, 18.055], [-19.324, -11.158, 18.044], [-16.436, -10.693, 18.056], [-22.142, -11.618, 18.067], [-25.061, -12.033, 18.093], [-19.325, -4.764, 18.044], [-15.43, -8.42, 18.067], [-18.349, -8.835, 18.093], [-24.086, -9.769, 18.095], [-21.223, -9.303, 18.022], [-20.275, -13.387, 18.055], [-16.436, -4.298, 18.056], [-20.746, -4.969, 19.996], [-16.91, -8.623, 19.996], [-19.787, -9.08, 19.996], [-18.828, -13.191, 19.996], [-22.663, -9.537, 19.996], [-21.704, -13.648, 19.996], [-17.869, -4.512, 19.996], [-13.075, -5.883, 19.996], [-15.951, -6.339, 19.996], [-18.828, -6.796, 19.996], [-17.869, -10.907, 19.996], [-21.704, -7.253, 19.996], [-20.745, -11.364, 19.996], [-23.622, -11.821, 19.996], [-14.513, -6.111, 22.079], [-17.39, -6.568, 22.079], [-20.266, -7.025, 22.079], [-19.307, -11.136, 22.079], [-16.431, -10.679, 22.079], [-22.184, -11.592, 22.079], [-25.06, -12.049, 22.079], [-19.307, -4.741, 22.079], [-15.472, -8.395, 22.079], [-18.348, -8.852, 22.079], [-24.101, -9.765, 22.079], [-21.225, -9.308, 22.079], [-20.266, -13.419, 22.079], [-16.431, -4.284, 22.079]]}, "structure_relaxed_by_DFT": {"cell_angstrom": [[-6.712, 3.197, 0.0], [-6.712, -9.592, 0.0], [0.0, 0.0, 27.579]], "elements": ["O", "O", "O", "O", "Sn", "Sn", "Sn", "Sn", "Sn", "Sn", "Sn", "Sn", "O", "O", "O", "O", "O", "O", "O", "O", "O", "O", "O", "O", "O", "O", "O", "O", "Sn", "Sn", "Sn", "Sn", "Sn", "Sn", "Sn", "Sn", "O", "O", "O", "O", "O", "O", "O", "O", "O", "O", "O", "O", "O", "O", "O", "O", "Sn", "Sn", "Sn", "Sn", "Sn", "Sn", "Sn", "Sn", "O", "O", "O", "O", "O", "O", "O", "O", "O", "O", "O", "O", "Cr", "Cr", "Cr", "Cr", "Cr", "Cr", "Cr", "Cr", "Cr", "Cr", "Cr", "Cr", "Cr", "Cr", "Cr", "Cr", "Cr", "Cr", "Cr", "Cr", "Cr", "Cr", "Cr", "Cr", "Cr", "Cr", "Cr", "Cr", "Cr", "Cr", "Cr", "Cr", "Cr", "Cr", "Cr", "Cr", "Cr", "Cr", "Cr", "Cr", "Cr", "Cr", "Cr", "Cr", "Cr", "Cr", "Cr", "Cr", "Cr", "Cr", "Cr", "Cr", "Cr", "Cr", "Cr", "Cr"], "positions_angstrom": [[-10.069, -6.395, 5.5], [-10.069, -3.197, 5.5], [-3.357, 0.0, 5.5], [-3.357, -3.197, 5.5], [-6.712, -6.395, 6.886], [-6.712, -3.198, 6.886], [-0.0, -0.0, 6.886], [-6.712, -0.0, 6.886], [-10.068, -4.796, 6.672], [-3.356, -4.796, 6.672], [-3.356, 1.599, 6.672], [-3.356, -1.599, 6.672], [-12.18, -4.796, 6.657], [-5.468, -4.796, 6.657], [-5.468, 1.598, 6.657], [-5.468, -1.599, 6.657], [-7.956, -4.796, 6.657], [-7.956, -1.599, 6.657], [-7.956, -7.994, 6.657], [-1.244, -1.599, 6.657], [-10.067, -6.395, 8.12], [-10.067, -3.198, 8.12], [-3.355, -0.0, 8.12], [-3.355, -3.198, 8.12], [-6.712, -6.395, 8.879], [-6.712, -3.197, 8.879], [-0.0, 0.0, 8.879], [-6.712, 0.0, 8.879], [-10.068, -6.395, 10.178], [-10.068, -3.197, 10.178], [-3.356, 0.0, 10.178], [-3.356, -3.197, 10.178], [-6.712, -4.796, 10.178], [-6.712, -1.599, 10.178], [-6.712, -7.994, 10.178], [-6.712, 1.599, 10.178], [-8.764, -4.796, 10.178], [-8.764, -1.599, 10.178], [-8.764, -7.994, 10.178], [-2.052, -1.599, 10.178], [-11.371, -4.796, 10.178], [-4.66, -4.796, 10.178], [-4.66, 1.599, 10.178], [-4.66, -1.599, 10.178], [-6.754, -6.417, 11.477], [-6.767, -3.176, 11.491], [-0.055, 0.021, 11.491], [-6.754, -0.022, 11.477], [-9.969, -6.322, 12.241], [-9.959, -3.278, 12.244], [-3.247, -0.08, 12.244], [-3.258, -3.124, 12.241], [-6.616, -6.383, 13.538], [-6.634, -3.231, 13.598], [0.078, -0.033, 13.598], [-6.616, 0.012, 13.538], [-10.005, -4.799, 13.645], [-3.336, -4.8, 13.281], [-3.336, 1.594, 13.281], [-3.293, -1.602, 13.645], [-12.053, -4.798, 13.318], [-5.328, -4.779, 13.183], [-5.328, 1.616, 13.183], [-5.341, -1.6, 13.318], [-7.966, -4.824, 13.42], [-8.048, -1.631, 13.754], [-8.048, -8.026, 13.755], [-1.255, -1.626, 13.42], [-9.863, -6.779, 15.008], [-10.536, -2.739, 15.012], [-3.824, 0.458, 15.012], [-3.151, -3.581, 15.008], [-20.547, -5.04, 16.191], [-16.769, -8.677, 16.364], [-19.654, -9.18, 16.356], [-18.649, -13.327, 16.175], [-22.596, -9.756, 16.268], [-21.565, -13.753, 15.978], [-17.685, -4.568, 16.309], [-12.942, -5.983, 16.356], [-15.884, -6.558, 16.268], [-18.649, -6.932, 16.175], [-17.685, -10.963, 16.309], [-21.565, -7.358, 15.978], [-20.547, -11.434, 16.191], [-23.481, -11.874, 16.364], [-14.381, -6.219, 18.32], [-17.26, -6.673, 18.357], [-20.138, -7.131, 18.303], [-19.167, -11.263, 18.329], [-16.288, -10.793, 18.326], [-22.014, -11.723, 18.314], [-24.92, -12.154, 18.356], [-19.167, -4.868, 18.329], [-15.303, -8.526, 18.314], [-18.208, -8.957, 18.356], [-23.972, -9.87, 18.357], [-21.093, -9.416, 18.32], [-20.138, -13.526, 18.303], [-16.288, -4.398, 18.326], [-20.606, -5.084, 20.416], [-16.77, -8.738, 20.416], [-19.647, -9.195, 20.416], [-18.688, -13.306, 20.416], [-22.523, -9.652, 20.416], [-21.564, -13.763, 20.416], [-17.729, -4.627, 20.416], [-12.935, -5.998, 20.416], [-15.811, -6.454, 20.416], [-18.688, -6.911, 20.416], [-17.729, -11.022, 20.416], [-21.564, -7.368, 20.416], [-20.605, -11.479, 20.416], [-23.482, -11.936, 20.416], [-14.373, -6.226, 22.498], [-17.25, -6.683, 22.498], [-20.126, -7.14, 22.498], [-19.167, -11.251, 22.498], [-16.291, -10.794, 22.498], [-22.044, -11.707, 22.498], [-24.92, -12.164, 22.498], [-19.167, -4.856, 22.498], [-15.332, -8.51, 22.498], [-18.208, -8.967, 22.498], [-23.961, -9.88, 22.498], [-21.085, -9.424, 22.498], [-20.126, -13.534, 22.498], [-16.291, -4.399, 22.498]]}, "notes_on_the_results": {"known_limit": "The size of a negative barrier is unsure. Such a value says only that this method finds no barrier, with r²SCAN+rVV10's Fermi level above even HSE06's bulk conduction edge. Electrons can then enter the ceramic and bend its bands over 1 to 3 nm, so the value depends on the depth at which it's read, which here is the middle of a thin slab. On TiO₂ and titanates, and less so on NaTaO₃ and WO₃, a negative value may come more from the line-up than from bending, as it depends on which atoms place the edge. Which atoms place the edge correctly wasn't established.", "warnings": ["By PET-MAD's energies of known phases, these two would react, by 0.04 eV an atom. This is their contact before any new phase has grown."]}, "run_times": ["search of a film's placings with PET-MAD (128 atoms): 103 s on 16 vCPUs (Intel Xeon).", "r²SCAN+rVV10 relaxation of a slab in our DFT code (128 atoms): 1,636 s on 60 vCPUs (AMD EPYC).", "r²SCAN+rVV10 relaxation of a slab in our DFT code, 6 runs (56 to 72 atoms): 45 to 512 s each on 16 vCPUs (AMD EPYC, Intel Xeon).", "r²SCAN+rVV10 levels of a slab in our DFT code (128 atoms): 141 s on 60 vCPUs (AMD EPYC)."]}